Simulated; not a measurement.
{"formula": "Fe5Se4", "space_group": "I4/m", "property": "relaxed structure and formation energy", "method": {"name": "r²SCAN", "program": "dft", "known_error": "On magnetic metals in our tests, it missed measured formation enthalpies by 0.08 eV per atom and volumes by 2% on average. Its competing phases and elements may have used any of our builds. Put on one zero, their energies agreed within 0.13 meV per atom in nine of ten, but about one magnetic run in fifty ended in another state."}, "notes": ["A learned potential took the relaxation's first steps, and DFT finished it. No distortion of lower symmetry was looked for, except any that an order of spins or orbitals brings, so the crystal may be unstable against one.", "The hull is built from a list of measured and predicted phases of these elements, in the same method. Most of those were relaxed by a learned potential and then loosely by DFT, which in a few left the potential's cell as it was.", "In our tests the cohesive energies of 22 transition metals missed by 0.4 eV per atom on average, and a compound carries its elements' errors in proportion.", "The states at the Fermi level are averaged over about 0.1 eV.", "A label such as Fe1 counts that element's sites, in the structure's order.", "The formation energy is relative to ferromagnetic bcc Fe and trigonal Se.", "Our list of phases has no other structure of this formula, so none was compared.", "r²SCAN can give a metal moments that are too large, or that the real one lacks, and can choose the wrong order.", "r²SCAN puts the magnetic metals Cr, Fe and Co too low in energy beside many of their compounds, so this crystal's energy above the hull may be too high."], "structure": {"cell": {"a": 8.866, "c": 3.903}, "sites": [["Fe", "2a", 0, 0, 0], ["Fe", "8h", 0.3335, 0.3971, 0], ["Se", "8h", 0.0678, 0.2725, 0]], "relaxed_in": "r²SCAN", "before_relaxation": {"source": "a calculated one from the Alexandria database", "space_group": "I4/m", "cell": {"a": 8.849, "c": 3.795}, "sites": [["Fe", "2a", 0, 0, 0], ["Fe", "8h", 0.327, 0.3981, 0], ["Se", "8h", 0.0657, 0.2737, 0]]}}, "values": {"formation_energy_eV_per_atom": -0.265, "energy_above_hull_meV_per_atom": 100, "cohesive_energy_eV_per_atom": 3.98, "band_gap_eV": 0.0, "states_at_fermi_level_per_eV_per_atom": 0.38, "unenhanced_sommerfeld_coefficient_mJ_per_K2_per_mol_of_atoms": 0.9, "density_g_per_cm3": 6.44, "volume_Å3_per_atom": 17.04, "magnetic_order": "antiferromagnetic", "kind_of_order_is_decided_in_this_method": true, "net_moment_μB_per_formula_unit": 0.0, "dimensions_of_bonding": 3, "is_polar": false, "nearest_neighbours_Å": {"Fe–Fe": 2.45, "Fe–Se": 2.49}, "neighbours": {"Fe1": "4 Se at 2.49 Å and 8 Fe at 2.61 Å", "Fe2": "4 Fe (2 at 2.45 and 2 at 2.61 Å) and 5 Se (1 at 2.60, 2 at 2.61 and 2 at 2.64 Å)", "Se": "6 Fe at 2.49 to 2.64 Å"}, "lowest_mixture_of_other_formulas": [{"formula": "FeSe", "space_group": "P4/nmm", "share_of_atoms": 0.889, "formation_energy_eV_per_atom": -0.411, "structure_is_from": "the Materials Project"}, {"formula": "Fe", "share_of_atoms": 0.111}], "energy_above_that_mixture_meV_per_atom": 100}, "notes_on_the_results": {"notes": ["Through its 4 Se, Fe1 shares edges with 8 Fe, and corners with 4 Fe (Fe–Se–Fe 129°). Through its 5 Se, Fe2 shares edges with 8 Fe, and corners with 9 Fe (Fe–Se–Fe 123 to 132°)."]}, "run_times": {"relaxation_and_ground_state": ["The learned potential PET-OMat, first guess at the structure, which DFT may not use (9 atoms): 7 s on 4 vCPUs (Intel Xeon).", "r²SCAN single point, 5 runs (9 atoms): from 11 s (320 k-points, light settings) to 48 s (320 k-points, spin-polarised, light settings) on 4 vCPUs (Intel Xeon), summing to 1.8 min.", "r²SCAN single point, 13 runs (spin-polarised): from 7 s (18 atoms, 160 k-points, light settings) to 79 s (18 atoms, 180 k-points, light settings) on 16 vCPUs, summing to 6.9 min.", "r²SCAN relaxation, 7 runs (spin-polarised): from 12 s (18 atoms, 126 k-points, 2 steps) to 5.8 min (18 atoms, 150 k-points, 16 steps) on 16 vCPUs, summing to 9.3 min.", "r²SCAN single point with band energies (18 atoms, 324 k-points, bands at 122 k-points, spin-polarised): 35 s on 16 vCPUs (AMD EPYC).", "Together these used 4.6 vCPU-hours."]}}